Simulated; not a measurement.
{"formula": "ZrGeO4", "space_group": "I4_1/a", "property": "effective masses", "method": {"name": "r²SCAN without spin–orbit coupling or phonons, as the bare bands' conductivity masses, averaged over each edge's carriers at 300 K", "program": "The DFT code and BoltzTraP2 26.3.1"}, "notes": ["A carrier's mass is the harmonic mean over directions.", "The distance to the next band is the least at one k-point, among the states within 0.1 eV of the edge.", "Coordinates of k are in the reciprocal axes of the conventional cell.", "The remaining notes are on the crystal's structure and ground state.", "The gap in r²SCAN is typically 20 to 30% too narrow, by our tests."], "caution": "Some of these results are doubtful; see the notes after them.", "structure": {"origin_choice": 2, "cell": {"a": 4.873, "c": 10.594}, "sites": [["Zr", "4a", 0, 0.25, 0.125], ["Ge", "4b", 0, 0.25, 0.625], ["O", "16f", 0.1721, 0.0165, 0.2934]], "relaxed_in": "r²SCAN", "starting_structure": "a measured one from the Crystallography Open Database"}, "values": {"electron_mass_mₑ": 1.2, "electron_masses_by_direction_mₑ": {"in the ab plane": 0.91, "along c": 3.7}, "electron_density_of_states_mass_mₑ": 3.9, "effective_density_of_conduction_states_at_300_K_per_cm3": 1.9e+20, "conduction_bottom_at": "near k = (0.55, 0.13, 0.02)", "distance_to_the_next_conduction_band_eV": 0.35, "hole_mass_mₑ": 3.3, "hole_masses_by_direction_mₑ": {"in the ab plane": 2.3, "along c": 25}, "hole_density_of_states_mass_mₑ": 9.2, "effective_density_of_valence_states_at_300_K_per_cm3": 7e+20, "valence_top_at": "Γ", "distance_to_the_next_valence_band_eV": 0.0}, "ground_state": {"method": "r²SCAN", "program": "dft", "energy_above_hull_meV_per_atom": 0, "magnetic_order": "none"}, "notes_on_the_results": {"notes": ["Two bands meet at the valence top."], "on_the_method": {"known_error": "We have no test on bands as narrow as its holes', whose masses depend strongly on the functional, and whose real carriers often hop as small polarons, while in our tests the electrons' masses of 12 semiconductors were 8% off HSE06's."}}, "run_times": {"this_property": ["r²SCAN single point with band energies, 3 runs (12 atoms, 75 k-points): from 3 s (bands at 32 k-points) to 5 s (bands at 67 k-points) on 4 vCPUs (AMD EPYC), summing to 11 s.", "r²SCAN single point with band energies, 4 runs (12 atoms, 75 k-points): from 5 s (bands at 320 k-points) to 7 s (bands at 285 k-points) on 16 vCPUs (AMD EPYC), summing to 23 s.", "BoltzTraP2, band interpolation and Boltzmann transport (12 atoms, 5 bands, 596 irreducible k-points): 46 s on 4 vCPUs (AMD EPYC).", "Together these used 9.9 vCPU-minutes."]}}